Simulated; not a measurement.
{"formula": "Mg2CrH6", "space_group": "Fm-3m", "property": "Bader charges", "method": {"name": "r²SCAN, with Bader's analysis of the density", "program": "our DFT code", "known_error": "In our tests on over 100 crystals, our DFT code's and VASP's mean charges of an element differed by 0.01 e in the median, and by about 0.3 e at most, in perchlorates, where our DFT code's match a calculation with all the electrons."}, "notes": ["A Bader charge is not an oxidation state: in a salt it's usually smaller, and in an alloy it also counts how the atoms share the space.", "Our own script averages the atoms' charges, and gives any maximum of the density on a bond between two like atoms of a non-metal or metalloid to those atoms.", "Electrons between the atoms, as in an electride, count as an atom's unless the density has a maximum there.", "The remaining notes are on the crystal's structure and ground state.", "r²SCAN can give a metal moments that are too large, or that the real one lacks, and can choose the wrong order."], "values": {"mean_charges_e": {"Mg": 1.68, "Cr": 0.73, "H": -0.68}, "mean_basin_volumes_Å3": {"Mg": 5.8, "Cr": 11.1, "H": 8.2}}, "structure": {"cell": {"a": 6.611}, "sites": [["Mg", "8c", 0.25, 0.25, 0.25], ["Cr", "4a", 0, 0, 0], ["H", "24e", 0.2512, 0, 0]], "relaxed_in": "r²SCAN", "starting_structure": "a calculated one from the Alexandria database"}, "ground_state": {"method": "r²SCAN", "program": "our DFT code", "energy_above_hull_meV_per_atom": 55, "magnetic_order": "ferromagnetic"}, "run_times": {"this_property": ["Our DFT code, r²SCAN single point with Bader charges (9 atoms, 11×11×11 k-mesh, spin-polarised): 7 s on 4 vCPUs (AMD EPYC)."]}}